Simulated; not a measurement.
{"formula": "Y2MgRh4As3", "space_group": "P-4m2", "property": "plasma frequency and Fermi velocity", "method": {"name": "r²SCAN", "program": "The DFT code and BoltzTraP2 26.3.1", "known_error": "In our tests on 28 metals, its plasma frequencies missed the measured ones by 13% in the median and were mostly too high, most of all in the magnets Fe and FeSn, at 1.7 and 2.6 times the measured."}, "notes": ["BoltzTraP2 interpolated the bands from 126 irreducible k-points. The sums over the Fermi surface are at 300 K, without spin–orbit coupling. The plasma frequency is Drude's, unscreened. All electrons are taken to have one mean free path λ, which isn't calculated. Correlations that make electrons heavier are left out."], "values": {"plasma_frequency_eV": 3.12, "rms_fermi_velocity_1e5_m_per_s": 4.19, "resistivity_times_mean_free_path_1e-16_ohm_m2": 22.0, "lowest_plasma_frequency_eV": 2.88, "highest_plasma_frequency_eV": 3.23, "resistivity_times_mean_free_path_along_best_axis_1e-16_ohm_m2": 20.8, "resistivity_times_mean_free_path_along_worst_axis_1e-16_ohm_m2": 24.9}, "structure": {"cell": {"a": 3.999, "c": 11.027}, "sites": [["Y", "2g", 0, 0.5, 0.2588], ["Mg", "1a", 0, 0, 0], ["Rh", "1c", 0.5, 0.5, 0.5], ["Rh", "1d", 0, 0, 0.5], ["Rh", "2g", 0, 0.5, 0.8462], ["As", "1b", 0.5, 0.5, 0], ["As", "2g", 0, 0.5, 0.6325]], "relaxed_in": "r²SCAN", "starting_structure": "a calculated one from the Alexandria database"}, "ground_state": {"method": "r²SCAN", "program": "dft", "energy_above_hull_meV_per_atom": 65, "magnetic_order": "none"}, "notes_on_the_results": {"notes": ["The plasma frequency is 3.23 eV in the ab plane and 2.88 along c, with a root mean square of 3.12. On their own k-mesh, these sums have 0.37 states per eV and atom at the Fermi level.", "The resistivity times λ is 20.8 × 10⁻¹⁶ Ω m² in the ab plane and 24.9 along c, with a harmonic mean of 22.0."]}, "run_times": {"this_property": ["r²SCAN single point with band energies (10 atoms, 256 k-points, bands at 50 k-points): 24 s on 4 vCPUs (AMD EPYC).", "r²SCAN single point with band energies, 2 runs (10 atoms, 256 k-points): 13 s (bands at 126 k-points) and 33 s (bands at 320 k-points) on 16 vCPUs (AMD EPYC).", "BoltzTraP2, band interpolation and Boltzmann transport, 2 runs (10 atoms, 6 bands): 3 s (50 irreducible k-points) and 3 s (126 irreducible k-points) on 4 vCPUs (AMD EPYC).", "Together these used 14 vCPU-minutes."]}}